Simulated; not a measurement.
{"step": "Ru(EtCp)(dmpd)* → Ru(dmpd)* + (EtCp)*", "covered_by": "dmpd*, 1 in the cell, or 0.6 a nm²", "abbreviations": {"dmpd": "2,4-dimethylpentadienyl, C7H11", "EtCp": "ethylcyclopentadienyl, C7H9"}, "face": "Ru(0001)", "about": "Part of a network of reactions for the thermal atomic layer deposition of Ru on itself. The slab was cut from the crystal at rev-vdW-DF2's lattice (a = 2.711, c = 4.276 Å), and is 6.4 Å thick, with its lowest 50% of atoms held. In rev-vdW-DF2's tests of this slab with Cl, CO and an adatom, a finer k-mesh than the energies' moved an energy of adsorption by up to 0.01 eV (0.5%), a wider cell (where the site was the same) by 0.01 eV (0.6%), and more held layers by 0.07 eV (3.3%), where the percentages are of those energies' mean size.", "method": "Plane-wave PAW DFT in our DFT code. rev-vdW-DF2 made the structures and vibrations, from starts that learned potentials proposed, and r²SCAN+rVV10, optB88-vdW and RPBE are single points on those structures. optB88-vdW is close kin to rev-vdW-DF2, so their agreement shows little. RPBE has no dispersion, so it binds large fragments too weakly, to the slab and to each other. A star marks what is adsorbed. Energies are electronic, with no zero-point energy unless they say so. PET-MAD ran with D3 dispersion. The slab is Ru100, with its lowest 50 atoms held, in a cell of 1.59 nm² by 27.5 Å, with a dipole correction. Its k-mesh is 2×2 shifted for structures and 3×3 shifted for energies, which are extrapolated from a Gaussian smearing of 0.2 eV. Each energy had a search for lower electronic states. rev-vdW-DF2's also tested for a magnet, and the other methods have spin only where it found one. In a bond or a structure the slab's atoms are marked (s) and the layer's (l), and z is from the slab's highest atom under the layer alone. Atoms count as bonded within 1.22 times the sum of their covalent radii plus 0.1 Å, and hollows of different stacking aren't told apart. Wavenumbers are with the slab held still, so by the reduced mass the stretch of a bond to one of its atoms is too low, by up to about half where that atom is much the lighter. The layer is held still too, so the stretch of a heavy atom's bond to one of its light atoms can be several times too low. The layer's copies are spectators, and whatever the equation names is added to them. Every structure has that same count, which stay whole on the slab but are arranged anew, and its energy is taken against the layer alone, as its own search arranged it, which needn't be the lowest way. What is added can squeeze the spectators into the rest of a small cell, which can cost more than on a wide face at this coverage. Only a metal atom that is added, bare or in a complex, may bond to spectators, and not if one of its ligands is their like. Any other bond to one counts as another species, and so as another step. Whether such a layer would form, or last at a process's temperature, isn't tested here. Each reactant and product is at its lowest found, in a cell of its own with the whole layer. But Ru(EtCp)(dmpd)* was sought by landing the free molecule, so a lower form may lie behind a barrier. A path may pass through such a form, and the values still count from the given one.", "the_layer_alone_in_rev-vdW-DF2": {"copies_by_their_bonds": {"C to 1 Ru (×3); C to 3 Ru (×2); H to 1 Ru": 1}}, "search": "The learned potential PET-MAD began 32 scans, tried tops in 160 further arrangements of the spectators, and refined the lowest. DFT tried 2 of its lowest paths, and a lower one may exist. Moves between sites, of the spectators too, are taken to be faster than the step.", "known_errors": ["Against 15 barriers of small molecules on Ru, Rh, Ir and NiAl, derived from measurements (three are those of functionals that match molecular beams, one of them RPBE), the mean absolute error was 0.41 eV (46% of the mean size) in rev-vdW-DF2, 0.50 (55%) in r²SCAN+rVV10, 0.35 (39%) in optB88-vdW and 0.16 (18%) in RPBE. On average rev-vdW-DF2 put the 7 from the gas 0.56 eV (77%) too low, the 5 splittings on the surface 0.29 eV (31%) too low and the 3 recombinations 0.28 eV (22%) too high. In rev-vdW-DF2, 29 differences between them of over 0.2 eV (0.87 on average) were 58% off, and 86% had the right sign. So rev-vdW-DF2 missed our pass mark (0.2 eV and 25%, with differences under 50% off and 85% right in sign). RPBE met it. Trends between faces are barely tested. No measured case had a halogen, a precursor or a large ligand, or was on Mo or a silicide.", "In all 26 whole reactions that were checked against tabulated enthalpies (of metal halides, carbonyls and RuO₄), all four methods put the way from the gaseous precursor to the film too far uphill, by a mean 1.6 to 1.9 eV a molecule (47% to 57% of the mean size). Their spread doesn't show this error, and how it's shared among the steps is unknown.", "That check is of clean faces. Among spectators only two values were checked, water's binding among O on Ru and CO's barrier to burning among O on Rh (with 0.44 of a layer, against the measured 0.5), and the mean absolute error was 0.18 eV (20% of the mean size) in rev-vdW-DF2, 0.33 (37%) in r²SCAN+rVV10, 0.18 (21%) in optB88-vdW and 0.27 (30%) in RPBE. These are too few for a pass.", "A lower arrangement may exist. A fragment that is no step's reactant has seldom had such a start.", "Of 161 random states and tops on covered faces, a search twice as long from another seed found one lower by over 0.1 eV for 29 (18%), by 1.12 eV at most, and only a higher one for 25. It found one for 1 of the 2 that had none.", "In 14 random cases with no spin in the narrower cells, VASP's r²SCAN+rVV10 gave the saddles' heights over their two ends within 0.008 eV of this program's on average (1.0% of their mean size), and 0.04 eV at worst."], "outcome": "The top is a saddle that was converged on DFT's forces, with a negative curvature along its mode. DFT relaxations from its two sides gave the structures before and after it. Those could stop at 0.05 eV/Å, so either may be a shelf and no true minimum. It's the highest point of a path of several stages, not all of which DFT followed. The saddle's mode hardly changes the reacting Ru–C distance, so it's mainly another motion, such as a turn, a slide or an approach to the slab.", "top_above_the_reactants_eV": {"covered": {"rev-vdW-DF2": 1.19, "r²SCAN+rVV10": 1.32, "optB88-vdW": 1.19, "RPBE": 1.48, "range": "0.29 eV, 22% of their mean size (0.13 eV without RPBE)"}, "clean": {"r²SCAN+rVV10": 0.99, "optB88-vdW": 0.98, "RPBE": 1.17}}, "top_above_the_free_molecule_eV": {"covered": {"rev-vdW-DF2": -0.04, "r²SCAN+rVV10": -0.3, "optB88-vdW": -0.14, "RPBE": 2.38, "range": "2.68 eV, 375% of their mean size (0.26 eV without RPBE)", "signs": "differ, but only by RPBE's"}, "clean": {"r²SCAN+rVV10": -0.94, "optB88-vdW": -0.52, "RPBE": 1.8}}, "rise_of_the_top_from_the_clean_face_eV": {"r²SCAN+rVV10": 0.64, "optB88-vdW": 0.38, "RPBE": 0.58, "signs": "agree"}, "rates": {"about": "By transition-state theory, at kT/h over the highest in free energy of the top and the two sides, with no tunnelling, diffusion or count of equivalent paths. Where two fragments meet, a constant is per site, and is to be multiplied by both coverages. The adsorbate's atoms vibrate harmonically on a rigid slab, with imaginary modes and those under 50 cm⁻¹ raised to that, which understates the entropy of what is loosely bound. They leave out the layer's own vibrations and the entropy of its arrangements. The products apart have no energy here, so no rise to them is counted.", "°C": [200, 300, 400], "forward": {"rev-vdW-DF2_zero_point_change_to_the_top_eV": -0.13, "rev-vdW-DF2_prefactor_over_the_top_at_300_°C_per_s": "1.5e+12", "log10_rate_constant_per_s": {"rev-vdW-DF2": [0.9, 2.9, 4.3], "r²SCAN+rVV10": [-0.5, 1.7, 3.3], "optB88-vdW": [0.8, 2.8, 4.3], "RPBE": [-2.2, 0.3, 2.1], "range": [3.1, 2.6, 2.2], "range_without_RPBE": [1.4, 1.2, 1.0]}}, "from_the_gas": {"about": "Of an ideal gas that is trapped at every collision, and then either leaves or takes this step, on 15 sites a nm². It assumes a free way to where the path begins, which may be a ready hole in the layer, so the real chance may be orders of magnitude lower.", "collisions_per_site_and_s_at_10_Pa": [4700.0, 4300.0, 4000.0], "log10_chance_per_collision_if_the_way_in_is_free": {"rev-vdW-DF2": [-3.5, -3.8, -3.9], "r²SCAN+rVV10": [-0.8, -1.5, -2.0], "optB88-vdW": [-2.5, -3.0, -3.2], "RPBE": [-29.3, -25.0, -22.0], "range": [28.5, 23.5, 20.0], "range_without_RPBE": [2.7, 2.3, 1.9]}}}, "in_rev-vdW-DF2": {"apart": {"Ru(EtCp)(dmpd)*": "no bond to the slab"}, "along_the_path": {"before": {"eV_against_the_top_on_the_structures_mesh": -0.11, "parting_Ru1–C30_Å": 2.17, "bonded": "C to 1 Ru (×5)"}, "top": {"eV_against_the_top_on_the_structures_mesh": 0.0, "parting_Ru1–C30_Å": 2.15, "bonded": "C to 1 Ru (×5)"}, "after": {"eV_against_the_top_on_the_structures_mesh": -2.68, "parting_Ru1–C30_Å": 3.77, "bonded": "Ru to 3 Ru; H to 1 Ru; C to 1 Ru (×5)"}}, "at_the_top": {"bonds_to_the_slab_Å": {"C27–Ru(s)": [2.34], "C28–Ru(s)": [2.12], "C30–Ru(s)": [2.21], "C32–Ru(s)": [2.23], "C34–Ru(s)": [2.26]}, "own_bonds_Å": {"Ru1–C2": 2.12, "Ru1–C5": 2.12, "C2–C5": 1.43, "C5–C6": 1.51, "Ru1–C10": 2.17, "C5–C10": 1.44, "Ru1–C12": 2.17, "C10–C12": 1.43, "Ru1–C13": 2.12, "C12–C13": 1.44, "C12–C16": 1.51, "C20–C24": 1.52, "C24–C27": 1.51, "Ru1–C28": 2.46, "C27–C28": 1.49, "Ru1–C30": 2.15, "C28–C30": 1.49, "Ru1–H31": 1.91, "C30–H31": 1.17, "C30–C32": 1.45, "C27–C34": 1.43, "C32–C34": 1.48}, "bader_charge_e": -0.24, "bader_charges_e": {"Ru1": 0.6, "C2": -0.1, "C5": -0.07, "C6": 0.03, "C10": -0.11, "C12": -0.06, "C13": -0.1, "C16": 0.03, "C20": 0.02, "C24": 0.05, "C27": -0.09, "C28": -0.19, "C30": -0.32, "C32": -0.12, "C34": -0.12}, "work_function_eV": {"the_layer_alone": 4.45, "with_it": 3.48}, "wavenumbers_cm-1": "67i 26 38 41 61 68 77 102 135 137 152 161 173 189 189 222 224 226 289 297 337 370 409 417 427 431 434 444 507 529 532 567 584 611 671 696 726 736 757 776 795 810 841 843 849 895 914 925 956 964 965 974 983 993 1008 1013 1030 1039 1044 1050 1101 1171 1177 1203 1231 1241 1262 1272 1309 1340 1348 1353 1357 1367 1375 1401 1415 1417 1426 1431 1432 1438 1443 1464 1472 2229 2630 2656 2823 2866 2917 2925 2943 2966 2971 2987 3006 3012 3013 3020 3039 3067 3074 3087 3088", "to_the_nearest_spectators_Å": ["H23–H(l) 2.27"], "structure_Å": "Ru1 0.00 0.00 3.57; C2 1.68 -0.75 4.63; H3 2.59 -0.17 4.45; H4 1.85 -1.83 4.59; C5 0.66 -0.33 5.55; C6 0.01 -1.32 6.49; H7 0.55 -1.33 7.45; H8 0.06 -2.33 6.07; H9 -1.04 -1.07 6.69; C10 0.11 1.00 5.50; H11 -0.74 1.19 6.16; C12 0.32 1.95 4.45; C13 1.27 1.69 3.41; H14 2.32 1.45 3.61; H15 1.15 2.30 2.51; C16 -0.62 3.13 4.34; H17 -0.14 4.03 4.77; H18 -1.57 2.97 4.87; H19 -0.82 3.36 3.28; C20 -5.35 -1.58 3.17; H21 -5.00 -2.29 3.94; H22 -6.24 -1.06 3.53; H23 -5.65 -2.19 2.29; C24 -4.26 -0.59 2.78; H25 -4.69 0.22 2.14; H26 -3.91 -0.05 3.69; C27 -3.03 -1.19 2.13; C28 -1.81 -0.36 1.94; H29 -1.74 0.62 2.51; C30 -0.67 -1.32 2.01; H31 0.47 -1.04 2.04; C32 -1.18 -2.68 2.08; H33 -0.64 -3.50 2.55; C34 -2.65 -2.57 2.16; H35 -3.26 -3.36 2.60; Ru(s) -3.25 -2.18 0.02; Ru(s) -1.87 0.18 -0.11; Ru(s) -0.52 -2.22 0.00; H(l) -7.61 -3.32 2.45"}}, "notes": ["Ru(EtCp)(dmpd)* is bound differently on the clean face (C to 1 Ru (×2)), so the two faces' values are of unlike states.", "On the clean face, the saddle's mode hardly changes the reacting Ru–C distance, so it's mainly another motion, such as a turn, a slide or an approach to the slab.", "In RPBE the reactant lies above the free molecule at this structure, so barriers and rates from that state mean little there."], "doubts": ["The barrier to getting through the layer from the gas has no estimate here, and may be what limits this step."], "run_times": ["a search for a fragment's layers with the learned potential PET-MAD (244 atoms): 5,777 s on 16 vCPUs (AMD EPYC).", "anneals by molecular dynamics, and relaxations with a learned potential, and not DFT (118 atoms): 135 s on one shared H100.", "relaxations with a learned potential, and not DFT (118 atoms): 2 s on one shared H100.", "rev-vdW-DF2 relaxation of a slab in our DFT code, 5 runs (118 atoms): 189 to 441 s each on 16 vCPUs (AMD EPYC).", "rev-vdW-DF2 single point on a slab in our DFT code, with a search for lower electronic states, 3 runs (118 to 153 atoms): 143 to 3,133 s each on 16 vCPUs (AMD EPYC, Intel Xeon).", "a search for a fragment's poses with the learned potential PET-MAD (135 atoms): 786 s on 16 vCPUs (AMD EPYC).", "a search for a step's saddles with the learned potential PET-MAD, 2 runs (135 to 153 atoms): 3,737 to 4,377 s each on 16 vCPUs (AMD EPYC).", "a search for a fragment's poses among spectators with the learned potential PET-MAD (153 atoms): 825 s on 16 vCPUs (Intel Xeon).", "rev-vdW-DF2 search for a saddle and its ends in our DFT code, with the learned potential PET-MAD choosing the steps (153 atoms): 3,404 s on 16 vCPUs (AMD EPYC).", "r²SCAN+rVV10 single point on a slab in our DFT code, with a search for lower electronic states, 2 runs (118 to 153 atoms): 370 to 441 s each on 16 vCPUs (AMD EPYC).", "optB88-vdW single point on a slab in our DFT code, with a search for lower electronic states, 2 runs (118 to 153 atoms): 124 to 144 s each on 16 vCPUs (AMD EPYC).", "RPBE single point on a slab in our DFT code, with a search for lower electronic states, 2 runs (118 to 153 atoms): 78 to 128 s each on 16 vCPUs (AMD EPYC).", "rev-vdW-DF2 force constants of an adsorbate by finite differences in our DFT code, 6 runs (153 atoms): 1,360 to 2,165 s each on 16 vCPUs (AMD EPYC, Intel Xeon)."]}